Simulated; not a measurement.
{"formula": "Tl2YbP4O12", "space_group": "I-4", "property": "relaxed structure and formation energy", "method": {"name": "r²SCAN", "program": "our DFT code", "known_error": "On oxides and halides in our tests, it missed measured formation enthalpies by 0.07 eV per atom and volumes by 1% on average. Its competing phases and elements may have used any of our builds. Put on one zero, their energies agreed within 0.13 meV per atom in nine of ten, but about one magnetic run in fifty ended in another state."}, "notes": ["A learned potential took the relaxation's first steps, and DFT finished it. No distortion of lower symmetry was looked for, except any that an order of spins or orbitals brings, so the crystal may be unstable against one.", "The hull is built from a list of measured and predicted phases of these elements, in the same method. Most of those were relaxed by a learned potential and then loosely by DFT, which in a few left the potential's cell as it was.", "Without spin–orbit coupling, which lowers free atoms of Tl, Pb, Bi and Po, the cohesive energy is too high.", "A label such as O1 counts that element's sites, in the structure's order.", "The formation energy is relative to hcp Tl, fcc Yb, black P (measured enthalpies usually start from red P or else from white P, which lies higher) and O₂ molecules.", "Our list of phases has no other structure of this formula, so none was compared.", "r²SCAN binds trivalent Yb too weakly, by about 0.6 eV for each Yb atom beyond its usual error, and divalent YbCl₂ by 0.4, in our tests against measurement."], "caution": "Some of these results are doubtful; see the notes after them.", "values": {"formation_energy_eV_per_atom": -2.318, "energy_above_hull_meV_per_atom": 32, "cohesive_energy_eV_per_atom": 5.15, "band_gap_eV": 0.09, "gap_is_direct": false, "least_direct_gap_eV": 0.11, "density_g_per_cm3": 5.27, "volume_Å3_per_atom": 14.89, "magnetic_order": "none", "formation_energy_with_spin_orbit_eV_per_atom": -2.297, "band_gap_with_spin_orbit_eV": 0.0, "states_at_fermi_level_with_spin_orbit_per_eV_per_atom": null, "dimensions_of_bonding": 3, "is_polar": false, "nearest_neighbours_Å": {"P–O": 1.48, "Yb–O": 2.47, "Tl–O": 2.85}, "neighbours": {"Tl": "10 O (8 at 2.85 to 3.00 and 2 at 3.39 Å) and 1 Tl at 3.30 Å", "Yb": "8 O (4 at 2.47 and 4 at 2.55 Å) [YbO₈ triangular dodecahedron]", "P": "4 O (1 at 1.48, 1 at 1.49 and 2 at 1.62 Å)", "O1": "2 P at 1.62 Å (127° apart) and 1 Tl at 3.00 Å", "O2": "1 P at 1.48 Å, 1 Yb at 2.55 Å and 2 Tl at 2.85 and 3.39 Å", "O3": "1 P at 1.49 Å, 1 Yb at 2.47 Å and 2 Tl at 2.98 and 2.99 Å"}, "shortest_distances_of_other_pairs_Å": {"Tl–P": 3.63, "Tl–Yb": 3.86}, "lowest_mixture_of_other_formulas": [{"formula": "TlPO3", "space_group": "P-42_1c", "share_of_atoms": 0.526, "formation_energy_eV_per_atom": -1.987, "structure_is_from": "the Materials Project"}, {"formula": "YbP3O9", "space_group": "R-3", "share_of_atoms": 0.274, "formation_energy_eV_per_atom": -2.632}, {"formula": "YbPO4", "space_group": "I4_1/amd", "share_of_atoms": 0.19, "formation_energy_eV_per_atom": -3.079, "structure_is_from": "the Materials Project"}, {"formula": "P", "space_group": "P2/c", "share_of_atoms": 0.011, "formation_energy_eV_per_atom": -0.02, "lies_below_the_elements_reference": true}], "energy_above_that_mixture_meV_per_atom": 32}, "structure": {"cell": {"a": 7.545, "c": 9.939}, "sites": [["Tl", "4e", 0, 0, 0.1662], ["Yb", "2c", 0, 0.5, 0.25], ["P", "8g", 0.1577, 0.2141, 0.5295], ["O", "8g", 0.0485, 0.8112, 0.5709], ["O", "8g", 0.1216, 0.6765, 0.0514], ["O", "8g", 0.1862, 0.7399, 0.3438]], "relaxed_in": "r²SCAN", "before_relaxation": {"source": "a guess, made by putting other elements into another crystal's structure, and relaxing or resizing it with learned potentials", "space_group": "I-4", "cell": {"a": 7.506, "c": 9.896}, "sites": [["Tl", "4e", 0, 0, 0.1713], ["Yb", "2c", 0, 0.5, 0.25], ["P", "8g", 0.1593, 0.2141, 0.5272], ["O", "8g", 0.0463, 0.8105, 0.5714], ["O", "8g", 0.1231, 0.6776, 0.0565], ["O", "8g", 0.1867, 0.7367, 0.3467]]}}, "notes_on_the_results": {"notes": ["The values with spin–orbit coupling rest on a further run, with no atom moved. All the others leave it out. In our tests on six compounds, our DFT code and VASP differed by 0.01 eV per atom on average in the coupling's effect on the formation energy. The states vary steeply with energy near the Fermi level, so their average can be far from the density at that level itself.", "With a gap as narrow as this crystal's, r²SCAN can put the wrong valley lowest, as it does in Ge.", "Through its 10 O, Tl shares faces with 1 Tl and 2 Yb, edges with 4 P, and corners with 4 Tl, 2 Yb and 4 P. Through its 8 O, Yb shares faces with 4 Tl, and corners with 4 Tl and 8 P. Through its 4 O, P shares edges with 2 Tl, and corners with 2 Tl, 2 Yb and 2 P (P–O–P 127°).", "The relaxed crystal is itself among the listed phases, one built by analogy with a form of Tl₂SrP₄O₁₂.", "No moments survive from a start with parallel spins. The first, coarse run had moments, which died in the relaxation.", "The band gap is indirect, from Γ to a point near k = (0.78, 0, 0). The least direct gap lies at a point near k = (0.78, 0, 0). r²SCAN puts ytterbium's filled 4f states too high, so the real gap may be much wider than r²SCAN's. Here k is in the reciprocal axes of the conventional cell.", "With spin–orbit coupling it has no gap, as the valence and conduction bands touch."]}, "run_times": {"relaxation_and_ground_state": ["The learned potential PET-MAD, first guess at the structure, which DFT may not use (19 atoms): 13 s on 4 vCPUs (AMD EPYC).", "Our DFT code, r²SCAN single point, 4 runs (19 atoms): from 17 s (4×4×4 k-mesh, light settings) to 51 s (4×4×4 k-mesh, spin-polarised, light settings) on 4 vCPUs (Intel Xeon), summing to 2.5 min.", "Our DFT code, r²SCAN relaxation, 2 runs (19 atoms): 19 s (300 k-points, 2 steps) and 40 s (5×5×5 k-mesh, spin-polarised, 8 steps) on 16 vCPUs (Intel Xeon).", "Our DFT code, r²SCAN single point with band energies, 3 runs (19 atoms, 192 k-points): from 16 s (bands at 29 k-points) to 39 s (bands at 129 k-points) on 16 vCPUs (Intel Xeon), summing to 83 s.", "Our DFT code, r²SCAN+SOC single point with band energies (19 atoms, 108 k-points, bands at 11 k-points): 39 s on 16 vCPUs (Intel Xeon).", "Our DFT code, r²SCAN+SOC single point with density of states (19 atoms, 4×4×4 k-mesh, 8×8×8 k-mesh for the density of states): 1.8 min on 16 vCPUs (AMD EPYC).", "Together these used 88 vCPU-minutes."]}}